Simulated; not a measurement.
{"formula": "BaSb2S4", "space_group": "P2_1/c", "property": "lattice thermal conductivity", "of": {"temperature_K": 300}, "method": {"name": "the phonons' Boltzmann equation with three-phonon, four-phonon and isotope scattering, and wave-like tunnelling between branches, on forces from r²SCAN+rVV10", "program": "The DFT code, phono3py 4.13 and FourPhonon 1.3, with our own scripts for the force constants", "known_error": "In our test of r²SCAN near 300 K on 7 crystals with such strongly damped phonons, it was typically a factor of 1.4 from the measured value, and mostly too low."}, "notes": ["The conductivity is a mean over directions, for the perfect lattice as it is at 0 K, whether or not that survives to this temperature.", "The force constants were fitted to the forces in 70 randomly displaced supercells, with Born charges found by perturbation theory with r²SCAN.", "The strongest bonds set the cubic forces' share, which says little of a loosely held atom.", "The carriers' medians are weighted by the heat that each mode carries, and that of the free path needn't be the product of the other two. These medians follow whichever modes still carry the heat, so more scattering can raise them.", "Branches are counted from the lowest at each wavevector.", "The phonons' mesh has 75 wavevectors, and a listed mode's share of the heat is that of all its equivalent wavevectors together. The modes nearest Γ also stand for the longer waves that the mesh misses, so their shares, and those of the lowest frequencies, depend on the mesh.", "Tunnelling between branches is in the conductivity, and is left out of the shares of the heat and of the medians.", "An element's sites are numbered in the order in which the structure lists them.", "Wavevectors q are in the reciprocal axes of the conventional cell.", "The values leave out spin–orbit coupling.", "The remaining notes are on the crystal's structure and ground state.", "The gap in r²SCAN+rVV10 is typically 20 to 30% too narrow, by our tests."], "caution": "Some of these results are doubtful; see the notes after them.", "structure": {"cell": {"a": 8.977, "b": 8.211, "c": 20.525, "beta": 100.95}, "sites": [["Ba", "4e", 0.0183, 0.0529, 0.2981], ["Ba", "4e", 0.4778, 0.5428, 0.1912], ["Sb", "4e", 0.0757, 0.7031, 0.9693], ["Sb", "4e", 0.1991, 0.5237, 0.6241], ["Sb", "4e", 0.3464, 0.0023, 0.886], ["Sb", "4e", 0.3546, 0.1553, 0.504], ["S", "4e", 0.0037, 0.1633, 0.1517], ["S", "4e", 0.1302, 0.0052, 0.5739], ["S", "4e", 0.156, 0.1525, 0.9634], ["S", "4e", 0.2438, 0.6756, 0.7291], ["S", "4e", 0.2686, 0.1548, 0.7839], ["S", "4e", 0.278, 0.5559, 0.9152], ["S", "4e", 0.4227, 0.1543, 0.1536], ["S", "4e", 0.4626, 0.7066, 0.5604]], "relaxed_in": "r²SCAN+rVV10", "starting_structure": "a measured one from the Crystallography Open Database"}, "values": {"conductivity_W_per_m_K": 0.67, "conductivity_by_axis_W_per_m_K": {"a": 0.82, "b": 0.66, "c": 0.58}, "principal_conductivities_W_per_m_K": [0.51, 0.66, 0.85], "isotopically_pure_conductivity_W_per_m_K": 0.67, "conductivity_in_100_nm_grains_W_per_m_K": 0.58, "conductivity_by_axis_within_one_100_nm_grain_W_per_m_K": {"a": 0.7, "b": 0.58, "c": 0.49}, "frequency_below_which_heat_is_carried_in_100_nm_grains_cm-1": {"50%": 27, "90%": 84}, "percent_of_heat_by_the_lowest_three_branches_in_100_nm_grains": 59, "lattice_thermal_diffusivity_mm2_per_s": 0.46, "isochoric_heat_capacity_MJ_per_m3_K": 1.46, "heat_carriers": {"median_free_path_nm": 23, "median_speed_km_per_s": 1.8, "median_lifetime_ps": 11, "percent_of_heat_capacity_that_carries_half_the_heat": 0.37}, "frequency_below_which_heat_is_carried_cm-1": {"50%": 25, "90%": 72}, "percent_of_heat_by_frequency_cm-1": {"0 to 20": 33, "20 to 40": 50, "40 to 60": 5, "60 to 80": 4, "80 to 100": 3, "100 to 120": 1, "over 120": 4}, "percent_of_heat_by_branch": {"1": 22, "2": 24, "3": 19, "4": 5, "5": 8, "6": 1, "7 to 168": 20}, "modes_that_carry_the_most_heat": [{"branch": 3, "at": "q = (1/5, 0, 0)", "equivalent_wavevectors": 2, "frequency_cm-1": 26, "speed_km_per_s": 3.2, "lifetime_ps": 19, "percent_of_heat": 6.5}, {"branch": 3, "at": "q = (0, 0, 1/3)", "equivalent_wavevectors": 2, "frequency_cm-1": 18, "speed_km_per_s": 2.8, "lifetime_ps": 19, "percent_of_heat": 3.5}, {"branch": 2, "at": "q = (1/5, 0, 0)", "equivalent_wavevectors": 2, "frequency_cm-1": 15, "speed_km_per_s": 2.2, "lifetime_ps": 20, "percent_of_heat": 3.4}, {"branch": 2, "at": "q = (0, 0, 1/3)", "equivalent_wavevectors": 2, "frequency_cm-1": 11, "speed_km_per_s": 1.9, "lifetime_ps": 37, "percent_of_heat": 3.4}, {"branch": 3, "at": "q = (0, 1/5, 0)", "equivalent_wavevectors": 2, "frequency_cm-1": 26, "speed_km_per_s": 2.7, "lifetime_ps": 12, "percent_of_heat": 3.3}, {"branch": 2, "at": "q = (0, 1/5, 0)", "equivalent_wavevectors": 2, "frequency_cm-1": 17, "speed_km_per_s": 2.1, "lifetime_ps": 19, "percent_of_heat": 3.2}, {"branch": 2, "at": "q = (0, 1/5, 1/3)", "equivalent_wavevectors": 4, "frequency_cm-1": 20, "speed_km_per_s": 2.0, "lifetime_ps": 12, "percent_of_heat": 2.9}, {"branch": 2, "at": "q = (1/5, 0, −1/3)", "equivalent_wavevectors": 2, "frequency_cm-1": 18, "speed_km_per_s": 2.2, "lifetime_ps": 18, "percent_of_heat": 2.8}], "heat_capacity_weighted_anharmonic_linewidth_percent_of_frequency": 4.2, "cubic_forces_at_classical_thermal_displacements_percent_of_harmonic": 20, "four_phonon_percent_of_heat_carrying_phonons_scattering": 11, "tunnelling_percent_of_conductivity": 36}, "ground_state": {"method": "r²SCAN+rVV10", "program": "dft", "energy_above_hull_meV_per_atom": 0, "magnetic_order": "none"}, "notes_on_the_results": {"notes": ["The direction of the lowest principal value lies 16° from the normal to a and b.", "The conductivity would be 8% higher without four-phonon scattering, and unchanged in the relaxation-time approximation.", "Our own correction for the longest sound waves, which phono3py's mesh samples poorly, gives 15% of the conductivity.", "The grains' walls are taken to scatter every phonon. The conductivity in grains includes 0.24 W/(m K) of tunnelling, which was calculated again with the walls' scattering added to the modes' widths. The values by axis within one grain include tunnelling.", "Tunnelling isn't calculated again for the mean values without four-phonon scattering and with one isotope of each element, but is held at 0.24 W/(m K).", "By the fitted force constants, the lowest optical mode at Γ is 27 cm⁻¹, with 53% of its kinetic energy on Ba (36% on Ba1 and 17% on Ba2), 27% on Sb (15% on Sb2) and 20% on S; and the lowest mode of the waves that double the cell, at q = (0, 0, 1/2), is 15 cm⁻¹, moving the atoms mostly along a, with 45% of its kinetic energy on Sb (12% on Sb2 and 12% on Sb1), 30% on Ba (15% on Ba1 and 15% on Ba2) and 25% on S. Under 40 cm⁻¹ the fit can be off by tens of cm⁻¹, and can hide a weak instability. A mode can be low because its atoms are heavy, so these shares needn't show which atom is held most loosely.", "At 300 K its phonons are strongly damped. Heat then also shifts their frequencies, which is left out, and can change the value by a third or more.", "A separate calculation of its harmonic spectrum, by frozen waves, found no imaginary mode at its own wavevectors."]}, "run_times": {"this_property": ["Drawing of randomly displaced supercells: 11 s on 4 vCPUs (AMD EPYC).", "r²SCAN+rVV10 single point, 74 runs: from 19 s (168 atoms, 2 k-points) to 5.0 min (280 atoms, 2×2×2 k-mesh) on 16 vCPUs, summing to 83 min.", "r²SCAN DFPT permittivity and Born charges with their ground state (56 atoms, 12 k-points, further k-points of its own for the field's response): 4.1 min on 16 vCPUs (Intel Xeon).", "phono3py and FourPhonon, phonon Boltzmann transport with three-phonon scattering and randomly sampled four-phonon processes, after a fit of force constants to given forces (56 atoms, 75 three-phonon q-points): 25 min on 32 vCPUs (AMD EPYC).", "Together these used 36 vCPU-hours."]}}